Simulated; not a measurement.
{"formula": "Zr3RuCu2", "space_group": "P4/mmm", "property": "magnetic ground state among collinear orders", "method": {"name": "r²SCAN", "program": "dft", "known_error": "On metals with no moment on V to Ni or in an f shell in our tests, it told rightly whether a magnet has a net moment or is an antiferromagnet in 4 of 7, gave moments to 7 of 18 that have no magnetic order, and made weak magnets' moments several times too large. Its competing phases and elements may have used any of our builds. Put on one zero, their energies agreed within 0.13 meV per atom in nine of ten, but about one magnetic run in fifty ended in another state."}, "notes": ["The moments are spins alone, and a site's is that within a sphere whose radius is about 0.4 of its atom's shortest bond.", "A label such as Zr1 counts that element's sites, in the structure's order.", "r²SCAN can give a metal moments that are too large, or that the real one lacks, and can choose the wrong order."], "caution": "Some of these results are doubtful; see the notes after them.", "structure": {"cell": {"a": 3.27, "c": 9.728}, "sites": [["Zr", "1a", 0, 0, 0], ["Zr", "2g", 0, 0, 0.3333], ["Ru", "1d", 0.5, 0.5, 0.5], ["Cu", "2h", 0.5, 0.5, 0.1727]], "relaxed_in": "r²SCAN", "starting_structure": "a calculated one from the Alexandria database"}, "values": {"magnetic_order": "ferromagnetic", "kind_of_order_is_decided_in_this_method": false, "net_moment_μB_per_formula_unit": 1.09, "magnetisation_T": 0.12, "site_moments_μB": {"Zr1": 0.46, "Zr2": 0.05, "Cu": 0.07}, "spin_polarisation_at_fermi_level_percent": -18, "list_of_orders": [{"order": "parallel spins", "energy_meV_per_magnetic_atom": 0}, {"order": "spins opposed in none of the Zr1–Zr1 pairs at 3.27 Å, none at 4.62 Å and all at 9.73 Å", "energy_meV_per_magnetic_atom": 6.2}, {"order": "spins opposed in 1/4 of the Zr1–Zr1 pairs at 3.27 Å, half at 4.62 Å and none at 9.73 Å", "energy_meV_per_magnetic_atom": 33}, {"order": "spins opposed in half of the Zr1–Zr1 pairs at 3.27 Å, all at 4.62 Å and all at 9.73 Å (0.3 μB on Zr)", "energy_meV_per_magnetic_atom": 60}]}, "ground_state": {"method": "r²SCAN", "program": "dft", "energy_above_hull_meV_per_atom": 47}, "notes_on_the_results": {"notes": ["By their coarse meshes of k-points, the list's energies can be several meV off.", "The polarisation is averaged over about 0.1 eV, and is negative since it favours the minority spin.", "The magnetic order is undecided, since the lowest states are too close to rank with confidence. One of them has opposed spins and no net moment, and the values are for another.", "This is the lowest state found from nine collinear starts. The list's distances and energies, per magnetic atom, are from rougher runs with fewer k-points, on the structure relaxed from parallel spins. With the full k-points, and relaxed only where that promised a gain, the best other state lies 0.2 meV per magnetic atom higher. The list leaves out further states, from +61 up. The atoms that count as magnetic here are 1/3 of the Zr."]}}